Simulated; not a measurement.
{"formula": "Y3Ga2Al3", "space_group": "Cmcm", "property": "electric field gradients and quadrupole couplings", "method": {"name": "r²SCAN", "program": "dft", "known_error": "In our tests on 74 crystals, none a known magnet or with a U, 83 quadrupole couplings lay typically 10% from the measured ones, but small ones can be far off, and in four salts with nearly degenerate d orbitals Fe's Mössbauer splittings were mostly 1.6 to 3 times too large."}, "notes": ["The gradients are for atoms at rest. Vzz is the tensor's principal value of largest size. A coupling is the size of eQVzz/h, for the isotope's tabulated quadrupole moment Q (Stone, IAEA, INDC(NDS)-0833, 2021). A site's number counts its element's sites in the structure's order."], "caution": "Some of these results are doubtful; see the notes after them.", "structure": {"cell": {"a": 4.328, "b": 10.71, "c": 14.871}, "sites": [["Y", "4c", 0, 0.1411, 0.25], ["Y", "8f", 0, 0.421, 0.1115], ["Ga", "8f", 0, 0.2875, 0.6061], ["Al", "4c", 0, 0.8556, 0.25], ["Al", "8f", 0, 0.1187, 0.038]], "relaxed_in": "r²SCAN", "starting_structure": "a calculated one from the Alexandria database"}, "values": {"sites": {"Y1": {"Vzz_1e21_V_per_m2": -3.51, "asymmetry": 0.99}, "Y2": {"Vzz_1e21_V_per_m2": 2.89, "asymmetry": 0.79}, "Ga": {"Vzz_1e21_V_per_m2": 3.13, "asymmetry": 0.11, "isotope": "69Ga", "quadrupole_coupling_size_MHz": 13.0, "highest_NQR_line_MHz": 6.49}, "Al1": {"Vzz_1e21_V_per_m2": -1.77, "asymmetry": 0.97, "Vzz_axis": "along a", "isotope": "27Al", "quadrupole_coupling_size_MHz": 6.27, "highest_NQR_line_MHz": 1.67}, "Al2": {"Vzz_1e21_V_per_m2": 1.31, "asymmetry": 0.41, "Vzz_axis": "at 75° to its shortest bond (to Ga)", "isotope": "27Al", "quadrupole_coupling_size_MHz": 4.64, "highest_NQR_line_MHz": 1.35}}}, "ground_state": {"method": "r²SCAN", "program": "dft", "energy_above_hull_meV_per_atom": 54, "magnetic_order": "antiferromagnetic", "kind_of_order_is_decided_in_this_method": false}, "notes_on_the_results": {"notes": ["By Löwdin's projections, Al1's p orbital along the axis of Vzz holds 0.90 electrons, and the two across it 0.74 each on average; Al2's p orbital along the axis of Vzz holds 0.70 electrons, and the two across it 0.76 each on average. These counts move charge from anions to cations, so they compare only between sites with like neighbours, and to about 0.03 electron. In our tests an imbalance of under 0.2 electron followed the gradient poorly.", "At Y1, Y2 and Ga, a coarser mesh of k-points may change the gradient by up to a quarter, or by 0.04 × 10²¹ V/m² where it is small.", "The gradients are those of the magnetic state, whose order, uneven filling of the orbitals or slight distortion can give a site a gradient or an asymmetry that the structure's symmetry forbids. Where it makes a site's atoms differ, the largest is given. Vzz runs from +1.25 to +1.31 at Al2. An NQR line leaves out the hyperfine field of that order, which would split it.", "Where the asymmetry is near 1, Vzz's sign and axis say little.", "The remaining notes are on the crystal's structure and ground state.", "The magnetic order is undecided, since the lowest states are too close to rank with confidence. DFT often gives a metal weak moments that the real one lacks, so this one's may not be real."]}, "run_times": {"this_property": ["r²SCAN single point with electric field gradients, 2 runs (32 atoms, spin-polarised): 3.0 min (80 k-points) and 3.5 min (150 k-points) on 16 vCPUs (AMD EPYC).", "r²SCAN single point (32 atoms, 150 k-points, spin-polarised): 4.4 min on 16 vCPUs (AMD EPYC).", "Together these used 2.9 vCPU-hours."]}}